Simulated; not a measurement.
{"formula": "YScO3", "space_group": "P6_3cm", "property": "point defect", "of": {"defect": "Zr on Sc's site"}, "method": {"name": "DD-RSH-CAM supercell at one k-point, with the atoms held where r²SCAN left them after a search in PBEsol, and corrected for its size", "program": "VASP 6.6.1, with our DFT code for the band gap and the permittivities, and pydefect 0.10.1 for the correction", "known_error": "Seventeen donors' levels were 0.19 eV from measured ones on average, but the six deeper than 0.1 eV were 0.4 off and the worst 1.7."}, "notes": ["Charges from +1 to −1 were calculated, in a supercell of 90 atoms whose images lie 10.7 Å apart. There, at one mean-value k-point, away from Γ, VASP relaxed ten defect structures with PBEsol, and then, with r²SCAN, the best at each charge that the defect held. A relaxation stops, often at its first step in the second functional, once it is predicted to gain under 4 meV more in the first or 8 meV in the second, and that gain is counted. One that runs out of steps may have up to 50 meV left. The size correction (after Kumagai and Oba) uses a static permittivity of 13.2 to 19.0 by axis.", "VASP then ran DD-RSH-CAM on three of the defect's structures and on the perfect cell, with the atoms held. Those are the states that were stable in r²SCAN or might become so, with any other spin that lay lowest in PBEsol but that neither of the two could hold, and the hybrid hasn't tested any other charge. The valence-band top is the perfect cell's highest level, moved by r²SCAN's step from its k-point to the true top, and the gap of 6.4 eV is DD-RSH-CAM's by our DFT code. DD-RSH-CAM's share of exact exchange falls from 100% at short range to 25% at long range, which is the inverse of the crystal's electronic permittivity, and is half way between at 0.3 Å.", "Where Zr has a partly filled d or f shell, its levels are less sure, since its structures and spins come from semilocal functionals, and a hybrid too can misplace such a shell.", "Each charge's spin was chosen at a k-point that splits degenerate levels, and in PBEsol unless another came close there, so a higher one may be the true one. Only the nearest neighbours are listed, so longer bonds may be left out.", "The remaining notes are on the crystal's structure and ground state.", "The gap in r²SCAN is typically 20 to 30% too narrow, by our tests."], "caution": "Some of these results are doubtful; see the notes after them.", "structure": {"cell": {"a": 6.168, "c": 12.178}, "sites": [["Y", "2a", 0, 0, 0], ["Y", "4b", "1/3", "2/3", 0.0382], ["Sc", "6c", 0.3337, 0, 0.2726], ["O", "2a", 0, 0, 0.2979], ["O", "4b", "1/3", "2/3", 0.2532], ["O", "6c", 0.3081, 0, 0.105], ["O", "6c", 0.3588, 0, 0.4392]], "relaxed_in": "r²SCAN", "starting_structure": "a calculated one from the Materials Project"}, "values": {"host_band_gap_eV": 6.45, "stable_charges": [1, 0, -1], "transition_levels": [{"charges": "+1/0", "above_valence_band_eV": 5.15, "below_conduction_band_eV": 1.3}, {"charges": "0/-1", "above_valence_band_eV": 5.73, "below_conduction_band_eV": 0.72}]}, "ground_state": {"method": "r²SCAN", "program": "our DFT code", "energy_above_hull_meV_per_atom": 24, "magnetic_order": "none"}, "notes_on_the_results": {"notes": ["As the Fermi level rises through the gap, the defect's charge goes from +1 to 0, then −1. (+1/0) lies 5.15 eV above the valence-band top and 1.30 eV below the conduction-band bottom. (0/−1) lies 5.73 eV above the valence-band top and 0.72 eV below the conduction-band bottom.", "Counting from the valence-band top, the study from r²SCAN's energies, in HSE06's gap of 4.9 eV, has (+1/0) at 4.04 eV; (0/−1) at 4.55 eV. That puts (+1/0) 0.83 eV and (0/−1) 0.33 eV below HSE06's conduction-band bottom.", "At a charge of +1, it has 5 O at 2.04 Å, where Sc had 5 O at 2.03 to 2.08 Å. At a charge of 0, with one unpaired electron and 74% of the atoms' spin on one Zr and two Sc, it has 5 O at 2.04 to 2.13 Å, where Sc had 5 O at 2.03 to 2.08 Å. At a charge of −1, it has 5 O at 2.05 to 2.23 Å, where Sc had 5 O at 2.03 to 2.08 Å.", "In the study in r²SCAN, the last electron at a charge of −1 is bound hardly more deeply, if at all, than one that traps itself in the perfect crystal, which gains perhaps 0.29 eV with its self-interaction avoided. So it may belong or pass to the host, and that charge may not be stable. In our tests on nine oxides of Zn, Cd or main-group metals, DD-RSH-CAM's gap was always wider than the measured one, by 0.7 eV on average. So this gap may be too wide, and levels may lie nearer one edge or both than is given.", "The remaining notes are on the crystal's structure and ground state.", "Another structure of this formula, one from the Materials Project in space group Pnma, lies 9 meV per atom below the crystal."]}, "run_times": {"this_property": ["Our DFT code, r²SCAN DFPT permittivity and Born charges with their ground state (30 atoms, 32 k-points, further k-points of its own for the field's response): 19 s on 16 vCPUs (AMD EPYC).", "Our DFT code, RPA@r²SCAN dielectric matrix at one q-point with its ground state (30 atoms, 4 k-points, 1,674 empty bands, 150 eV screening cutoff): 69 s on 16 vCPUs (AMD EPYC).", "Our DFT code, DD-RSH-CAM single point (30 atoms, 18 k-points): 83 s on 16 vCPUs (AMD EPYC).", "Our DFT code, DD-RSH-CAM's screened stand-in single point with band energies (30 atoms, 18 k-points, bands at 1 k-point): 2.1 min on 16 vCPUs (AMD EPYC).", "Our DFT code, r²SCAN single point (30 atoms, 32 k-points): 16 s on 4 vCPUs (AMD EPYC).", "Our DFT code, HSE06 single point with band energies (30 atoms, 18 k-points, bands at 1 k-point): 80 s on 16 vCPUs (AMD EPYC).", "Our DFT code, r²SCAN single point with band energies (30 atoms, 75 k-points, bands at 4 k-points): 20 s on 4 vCPUs (AMD EPYC).", "Our DFT code, r²SCAN DFPT Γ-point phonons, permittivity and Born charges with their ground state (30 atoms, 32 k-points, further k-points of its own for the field's response): 98 s on 16 vCPUs (AMD EPYC).", "pydefect, finite-size charge corrections, 12 runs: 2 to 3 s each on 4 vCPUs, summing to 29 s.", "Its runs, timed or not, include those on the perfect crystal, and the semilocal search for the defect's structures."]}}